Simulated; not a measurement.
{"formula": "BiSeI", "space_group": "Pnma", "property": "band gap", "method": {"name": "HSE06, without phonons or spin–orbit coupling, but for the values that name the coupling", "program": "dft", "known_error": "In our tests on 56 compounds of Tl, Pb or Bi, HSE06 without spin–orbit coupling missed the measured gap by 0.5 eV on average, and was usually too wide."}, "notes": ["HSE06's band edges were sought on its k-mesh, at points where the ground state's bands lie at or near their edges, and where its own levels pointed to a narrower gap. So a place that symmetry doesn't fix is usually taken from those bands, and is only rough.", "The change that spin–orbit coupling makes to the gap is from HSE06 made self-consistent with it.", "In our tests on 16 gaps under 4 eV, HSE06 with the coupling was 0.2 eV narrower than measured on average, and it can be 1 eV narrower in an ionic crystal.", "Coordinates of k are in the reciprocal axes of the conventional cell."], "structure": {"cell": {"a": 8.795, "b": 4.226, "c": 10.663}, "sites": [["Bi", "4c", 0.1256, 0.25, 0.1285], ["Se", "4c", 0.3313, 0.25, 0.4511], ["I", "4c", 0.0152, 0.25, 0.6735]], "relaxed_in": "r²SCAN+rVV10", "starting_structure": "a measured one from the Crystallography Open Database"}, "values": {"band_gap_eV": 2.17, "gap_type": "indirect", "valence_top_at": "near k = (0.01, 0, 0.42)", "conduction_bottom_at": "near k = (0.3, 0.01, 0.38)", "least_direct_gap_eV": 2.2, "least_direct_gap_at": "near k = (0.28, 0, 0.36)", "band_gap_with_spin_orbit_eV": 1.39, "least_direct_gap_with_spin_orbit_eV": 1.43}, "measured": ["The measured optical gap is about 1.29 eV, at an unstated temperature, by diffuse reflectance, on a single crystal, taken here to be of the form with space group Pnma (Xiao et al., Journal of Crystal Growth, 2019).", "A measured optical gap includes the effect of vibrations, which usually narrow it, by as much as 1 eV in the widest gaps. The exciton's binding lowers it too, and only some calculations include that. It can lie above a calculated one where the gap is indirect or forbidden, or where it is read from a Tauc plot, which depends on the kind of transition that is assumed.", "Measured: band gap 1.31 eV (single crystal, optical measurement).", "Measured: band gap 1.29 eV (powder, diffuse reflectance).", "Measured: optical gap 1.28 eV (optical absorption).", "Measured on BiSeI (Pnma): smallest direct gap 1.39 eV (film, room-temperature photoluminescence peak)."], "ground_state": {"method": "r²SCAN+rVV10", "program": "dft", "energy_above_hull_meV_per_atom": 0, "band_gap_eV": 1.81, "band_gap_with_spin_orbit_eV": 1.1, "magnetic_order": "none"}, "notes_on_the_results": {"notes": ["At their nearest, the two edges' k-points lie 0.21 Å⁻¹ apart."]}, "run_times": {"this_property": ["HSE06 single point with band energies, 2 runs (12 atoms): 21 s (8 k-points, bands at 3 k-points) and 32 s (32 k-points, bands at 4 k-points) on 16 vCPUs (AMD EPYC).", "HSE06+SOC single point with band energies (12 atoms, 8 k-points, bands at 3 k-points): 3.4 min on 32 vCPUs (Intel Xeon).", "Together these used 2.0 vCPU-hours."]}}